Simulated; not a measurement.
{"formula": "Sr2AuUS5", "space_group": "Cmc2_1", "property": "electric field gradients and quadrupole couplings", "method": {"name": "r²SCAN", "program": "dft", "known_error": "These runs use the DFT code's usual PAW data, as the ground state did."}, "notes": ["The gradients are for atoms at rest. Vzz is the tensor's principal value of largest size. A coupling is the size of eQVzz/h, for the isotope's tabulated quadrupole moment Q (Stone, IAEA, INDC(NDS)-0833, 2021). A site's number counts its element's sites in the structure's order.", "Spin–orbit coupling is left out, which can move the gradients at and beside Au and U. In our tests it moved some heavy elements' by next to nothing, and Bi's in Bi₂Se₃ by over half.", "The gradients are those of the magnetic state, whose order, uneven filling of the orbitals or slight distortion can give a site a gradient or an asymmetry that the structure's symmetry forbids. Where it makes a site's atoms differ, the largest is given. An NQR line leaves out the hyperfine field of that order, which would split it.", "The remaining notes are on the crystal's structure and ground state.", "A partly filled 5f shell has several states in r²SCAN, and a calculation can end in one that is up to 0.1 eV per atom above the lowest, with another gap and another ranking of the magnetic orders.", "The ground state's moments on uranium are the spins alone, without the orbital moments that spin–orbit coupling brings. The real moments on uranium, and their order, may be quite different, or they may vanish.", "r²SCAN puts the filled 5f levels of uranium too high and the empty ones too low, which can close a gap, and then makes its magnetic order unreliable.", "r²SCAN can give a metal moments that are too large, or that the real one lacks, and can choose the wrong order."], "caution": "Some of these results are doubtful; see the notes after them.", "values": {"sites": {"Sr1": {"Vzz_1e21_V_per_m2": 5.07, "asymmetry": 0.72, "isotope": "87Sr", "quadrupole_coupling_size_MHz": 37.4, "highest_NQR_line_MHz": 5.96}, "Sr2": {"Vzz_1e21_V_per_m2": 4.16, "asymmetry": 0.45, "isotope": "87Sr", "quadrupole_coupling_size_MHz": 30.7, "highest_NQR_line_MHz": 5.03}, "Au": {"Vzz_1e21_V_per_m2": 30.3, "asymmetry": 0.83, "Vzz_axis": "at 89° to its shortest bond (to S)", "isotope": "197Au", "quadrupole_coupling_size_MHz": 401, "highest_NQR_line_MHz": 222}, "U": {"Vzz_1e21_V_per_m2": null}, "S1": {"Vzz_1e21_V_per_m2": -8.88, "asymmetry": 0.99, "isotope": "33S", "quadrupole_coupling_size_MHz": 14.9, "highest_NQR_line_MHz": 8.57}, "S2": {"Vzz_1e21_V_per_m2": -1.59, "asymmetry": 0.75, "isotope": "33S", "quadrupole_coupling_size_MHz": 2.67, "highest_NQR_line_MHz": 1.45}, "S3": {"Vzz_1e21_V_per_m2": 1.5, "asymmetry": 0.39, "isotope": "33S", "quadrupole_coupling_size_MHz": 2.51, "highest_NQR_line_MHz": 1.29}, "S4": {"Vzz_1e21_V_per_m2": 1.22, "asymmetry": 0.59, "isotope": "33S", "quadrupole_coupling_size_MHz": 2.05, "highest_NQR_line_MHz": 1.08}, "S5": {"Vzz_1e21_V_per_m2": 8.82, "asymmetry": 0.19, "isotope": "33S", "quadrupole_coupling_size_MHz": 14.8, "highest_NQR_line_MHz": 7.44}}}, "structure": {"cell": {"a": 4.031, "b": 17.471, "c": 12.382}, "sites": [["Sr", "4a", 0, 0.1086, 0], ["Sr", "4a", 0, 0.1189, 0.3667], ["Au", "4a", 0, 0.4523, 0.2402], ["U", "4a", 0, 0.2039, 0.6714], ["S", "4a", 0, 0.057, 0.6294], ["S", "4a", 0, 0.2885, 0.0268], ["S", "4a", 0, 0.2969, 0.3164], ["S", "4a", 0, 0.3533, 0.6791], ["S", "4a", 0, 0.4982, 0.92]], "relaxed_in": "r²SCAN", "starting_structure": "a calculated one from the Alexandria database"}, "ground_state": {"method": "r²SCAN", "program": "dft", "energy_above_hull_meV_per_atom": 54, "magnetic_order": "ferromagnetic", "kind_of_order_is_decided_in_this_method": false}, "notes_on_the_results": {"notes": ["In 10²¹ V/m², Vzz comes out as +15.6 (asymmetry 0.03) at U. That isn't given as a value, since the f shell may be partly filled, and this calculation can't be relied on for which of its orbitals are filled.", "By Löwdin's projections in the DFT code, Au's d orbitals hold 9.61 electrons, and dxy + dx²−y² − (dxz + dyz)/2 − dz² is −0.09, with z along the axis of Vzz. These counts move charge from anions to cations, so they compare only between sites with like neighbours, and to about 0.03 electron. A positive imbalance makes Vzz more positive, but uneven p orbitals, which aren't counted, often outweigh it.", "The gradient at Au is less sure than the known error says. Those of linear gold(I) were 11 to 38% too small, and those of square-planar gold(III) up to 1.9 mm/s off, most of all where the measured one is near zero.", "At Sr1, Sr2, S1, S2, S3, S4 and S5, a coarser mesh of k-points may change the gradient by up to a quarter, or by 0.04 × 10²¹ V/m² where it is small.", "Where the asymmetry is near 1, Vzz's sign and axis say little.", "The remaining notes are on the crystal's structure and ground state.", "The magnetic order is undecided, since the lowest states are too close to rank with confidence."]}, "run_times": {"this_property": ["r²SCAN single point with electric field gradients (18 atoms, 540 k-points, spin-polarised): 5.3 min on 16 vCPUs (Intel Xeon).", "r²SCAN single point with electric field gradients on a coarser k-mesh as a check (18 atoms, 192 k-points, spin-polarised): 4.8 min on 4 vCPUs (Intel Xeon).", "r²SCAN single point (18 atoms, 192 k-points, spin-polarised): 3.8 min on 16 vCPUs (Intel Xeon).", "Together these used 2.7 vCPU-hours."]}}